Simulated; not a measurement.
{"formula": "InGa7N8", "space_group": "Cm", "property": "point defect", "of": {"defect": "interstitial Ga"}, "method": {"name": "r²SCAN supercell at one k-point, searched from several starting structures in PBEsol, relaxed in VASP, given its energies by single points in our DFT code, corrected for its size, and set against HSE06's band edges", "program": "VASP 6.6.1 for the supercells' structures, with our DFT code for their energies, our DFT code for the band edges and the permittivity, and pydefect 0.10.1 for the correction", "known_error": "This sort of defect wasn't checked systematically, but donors' levels deeper than 0.1 eV were 0.4 eV from measured ones on average, and anion vacancies' 0.6 eV; formation energies were 0.5 eV off for Schottky and Frenkel pairs, nearly all in halides, and a like calculation of neutral oxygen vacancies was 0.8 eV off. All those tests but the oxygen vacancies' had VASP's energies for the supercells, and not our DFT code's. The cells weren't relaxed again in our DFT code, which would usually change the energies only slightly. A capture's relaxation and emission peak are more sensitive to that."}, "notes": ["Charges from +3 to +1 were calculated, in a supercell of 64 atoms whose images lie 10.0 Å apart. There, at one mean-value k-point, away from Γ, VASP relaxed six defect structures with PBEsol, and then, with r²SCAN, the best at each charge that the defect held. A relaxation stops, often at its first step in the second functional, once it is predicted to gain under 4 meV more in the first or 8 meV in the second, and that gain is counted. One that runs out of steps may have up to 50 meV left. The size correction (after Kumagai and Oba) uses a static permittivity of 10.0 to 11.0 by axis.", "By these energies the crystal can't form from N₂ at 1000 K and 1 bar (−1.03 eV for N), so, of the growths that its competing phases allow, the one that needs the least of that gas is taken, whether or not it is the best. These energies put the crystal 30 meV per atom above its competing phases of other formulas, which is within the functional's error, so it is taken as level with them, which narrows the chemical potentials' range or fixes them. From its element at 0 K, whatever else that would form, it costs 1.11 eV less.", "The remaining notes are on the crystal's structure and ground state.", "The gap in r²SCAN is typically 20 to 30% too narrow, by our tests."], "caution": "Some of these results are doubtful; see the notes after them.", "values": {"host_band_gap_eV": 2.69, "stable_charges": null, "transition_levels": [{"charges": "+3/+2", "above_valence_band_eV": 2.11, "below_conduction_band_eV": 0.58}, {"charges": "+2/+1", "above_valence_band_eV": null, "below_conduction_band_eV": null}, {"charges": "+1/0", "above_valence_band_eV": null, "below_conduction_band_eV": null}], "formation_energy_with_fermi_level_at_valence_band_top_eV": {"+3": 1.38, "+2": 3.49, "+1": null, "0": null}, "formation_energy_with_fermi_level_in_mid_gap_eV": 5.42, "growth_for_these_energies": {"chemical_potentials_from_elements_at_0_K_eV": {"Ga": -1.11}, "in_equilibrium_with": ["the phases into which the crystal would decompose, in its place", "elemental In", "solid GaN from the Materials Project"]}, "unpaired_electrons": {"+3": 0, "+2": 1, "+1": 0}, "capture_of_a_carrier": {"charge_before": 2, "captures": "hole", "zero_phonon_line_eV": 2.11, "relaxation_energy_eV": 0.63, "mean_phonon_energy_meV": 63, "huang_rhys_factor": null, "classical_barrier_to_nonradiative_capture_eV": null, "emission_peak_if_radiative_eV": 1.48, "emission_width_at_300_K_eV": 0.51}}, "structure": {"cell": {"a": 10.509, "b": 6.455, "c": 7.669, "beta": 133.15}, "sites": [["In", "2a", 0, 0, 0], ["Ga", "2a", 0.0865, 0, 0.6668], ["Ga", "2a", 0.501, 0, 0.0054], ["Ga", "2a", 0.578, 0, 0.6665], ["Ga", "4b", 0.2498, 0.2524, 0.5026], ["Ga", "4b", 0.3363, 0.2496, 0.1729], ["N", "2a", 0.2018, 0, 0.0009], ["N", "2a", 0.2747, 0, 0.6686], ["N", "2a", 0.69, 0, 0.0039], ["N", "2a", 0.7544, 0, 0.6489], ["N", "4b", 0.0246, 0.2636, 0.1807], ["N", "4b", 0.4376, 0.2522, 0.5038]], "relaxed_in": "r²SCAN", "starting_structure": "an ordered model of a disordered alloy, made by putting other elements into a structure from the Materials Project or the Crystallography Open Database and relaxing it with the learned potential PET-OMat"}, "ground_state": {"method": "r²SCAN", "program": "our DFT code", "energy_above_hull_meV_per_atom": 30, "magnetic_order": "none"}, "notes_on_the_results": {"notes": ["Aligned by the mean electrostatic potential, HSE06's valence-band top lies 0.55 eV below r²SCAN's, and its conduction-band bottom 0.28 eV above r²SCAN's, whose gap is 1.87 eV with the supercell's settings. Unless it is said below, a deep level stays put while those edges move, so its depth changes by that edge's shift.", "The formation energies and levels are from single points in our DFT code with r²SCAN, at the same k-point, on the structures that VASP relaxed: the perfect cell's and the defect's at charges of +3, +2 and +1. The elements' energies are our DFT code's too, as the chemical potentials are. The structures, the spins, the orbitals that decide which states count, the band masses and the relaxation that follows a capture are VASP's. So are r²SCAN's own gap and band edges above.", "At a charge of +3, it has 4 N at 1.95 to 2.21 Å and 2 Ga at 2.36 Å. At a charge of +2, with one unpaired electron and 33% of the atoms' spin on one Ga, it has 3 N at 1.91 to 1.94 Å. At a charge of +1, it has 3 N at 2.03 to 2.12 Å and 3 Ga at 2.34 to 2.37 Å.", "At a charge of +2 the defect can capture a hole from the valence-band top, which frees 2.11 eV. The atoms then move, by 3.3 amu^½ Å in mass-weighted distance, and give 0.63 eV to phonons, so the emission peaks at 1.48 eV. Of that relaxation, 0.19 eV is the correction for the cell's size, mostly for the ions' polarisation beyond it. The motion and its forces are only those within the cell. By the forces that set off that motion, the phonons' mean energy is 63 meV. That makes the band 0.47 eV wide at half its height in the cold, and 0.51 eV at 300 K. The classical barrier to capture and the Huang–Rhys factor are too sensitive to the small forces that were left on the initial structure to be given. Any error in HSE06's gap passes into these energies. Stiff modes rule the phonons' mean energy, so a Huang–Rhys factor made from it would be a lower bound. In our tests in GaN, this method's emission peaks were 0.15 to 0.9 eV too low.", "No run was made at a charge of 0, so a deeper state there isn't ruled out. No run was made at a negative charge, since the search stops where PBEsol shows no level of the defect's own for more electrons, so such a state isn't ruled out.", "A separate search, for the crystal's doping limits, found this defect lower, with a formation energy at the valence-band top of 5.94 eV at a charge of +1 (for a charged state, that is VASP's energy plus the two codes' difference in this study). So which charges are stable isn't settled, nor is any level or energy that this undercuts.", "These numbers aren't settled, and are only for information. The charges that came out stable are +3, +2, +1 and 0. With the Fermi level at the valence-band top, the formation energy came out at 6.16 eV at a charge of +1 and 8.83 eV at 0. Counted from the valence-band top, the runs put the level (+2/+1) at 2.67 eV and the level (+1/0) at 2.67 eV.", "The size correction reaches 2.4 eV, so the energy at a charge of +3 is less sure. Each charge's spin was chosen in PBEsol, at a k-point that splits degenerate levels, so a higher one may be the true one. Only its likeliest places were calculated, so a lower one may have been missed. Only the nearest neighbours are listed, so longer bonds may be left out. HSE06 often makes so wide a gap too narrow, by a few tenths of an eV or, in the widest, by over 2 eV, so levels may lie further from one edge or both than is given, and one just inside the true gap may be missed. The edges' error also passes into the formation energies of charged states, and of those with a shallow or localised carrier."]}, "run_times": {"this_property": ["Our DFT code, r²SCAN single point, 5 runs: from 10 s (16 atoms, 45 k-points) to 61 s (65 atoms, 1 k-point, spin-polarised, charged cell) on 4 vCPUs, summing to 2.9 min.", "Our DFT code, HSE06 single point (16 atoms, 45 k-points): 62 s on 16 vCPUs (AMD EPYC).", "Our DFT code, r²SCAN single point with band energies (16 atoms, 100 k-points, bands at 4 k-points): 15 s on 4 vCPUs (AMD EPYC).", "Our DFT code, r²SCAN DFPT Γ-point phonons, permittivity and Born charges with their ground state (16 atoms, 96 k-points, 336-point k-mesh for the density and further k-points of its own for the field's response): 2.1 min on 16 vCPUs (AMD EPYC).", "pydefect, finite-size charge corrections, 11 runs: 2 to 3 s each on 4 vCPUs, summing to 23 s.", "Its runs, timed or not, include those on the perfect crystal, and any on an element, but not those behind its hull of competing phases."]}}